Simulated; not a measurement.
{"formula": "Cu2HgSnSeS3", "space_group": "Cm", "property": "point defect", "of": {"defect": "Mg on Cu's site"}, "method": {"name": "HSE06 supercell at one k-point, with the atoms held where r²SCAN left them after a search in PBEsol, and corrected for its size", "program": "VASP 6.6.1, with our DFT code for the band gap and the permittivities, and pydefect 0.10.1 for the correction", "known_error": "Twenty donors' levels were 0.13 eV from measured ones on average, but the eight deeper than 0.1 eV were 0.3 off and the worst 1.2; those tests had no host whose gap r²SCAN closes."}, "notes": ["Charges from +1 to −1 were calculated, in a supercell of 48 atoms whose images lie 10.5 Å apart. There, at one mean-value k-point, away from Γ, VASP relaxed ten defect structures with PBEsol, and then, with r²SCAN, the best at each charge that the defect held. A relaxation stops, often at its first step in the second functional, once it is predicted to gain under 4 meV more in the first or 8 meV in the second, and that gain is counted. One that runs out of steps may have up to 50 meV left. The size correction (after Kumagai and Oba) uses a static permittivity of 14.2 to 17.0 by axis, from our DFT code's perturbation theory with r²SCAN. That functional gives this crystal next to no gap, so the permittivity is a rough one, from a coarse k-mesh that avoids the points of high symmetry.", "A shallow level's depth isn't the hybrid's own, since the model takes its mass and permittivity from the study in r²SCAN.", "The remaining notes are on the crystal's structure and ground state.", "r²SCAN puts Cu's and Ag's filled d levels too high, so such a compound's gap is typically 0.6 to 1.1 eV too narrow, and can close."], "caution": "Some of these results are doubtful; see the notes after them.", "structure": {"cell": {"a": 7.993, "b": 7.996, "c": 6.811, "beta": 125.59}, "sites": [["Cu", "4b", 0, 0.2354, 0], ["Hg", "2a", 0.4927, 0, 0.4815], ["Sn", "2a", 0.9855, 0, 0.4834], ["Se", "2a", 0.3779, 0, 0.7762], ["S", "2a", 0.8892, 0, 0.7654], ["S", "4b", 0.351, 0.2607, 0.2053]], "relaxed_in": "r²SCAN", "starting_structure": "a calculated one from the Open Quantum Materials Database"}, "values": {"host_band_gap_eV": 0.62, "stable_charges": [1, 0], "further_charges_may_be_stable": true, "transition_levels": [{"charges": "+1/0", "above_valence_band_eV": 0.62, "below_conduction_band_eV": 0.0, "kind": "shallow donor"}]}, "ground_state": {"method": "r²SCAN", "program": "our DFT code", "energy_above_hull_meV_per_atom": 26, "magnetic_order": "none"}, "notes_on_the_results": {"notes": ["VASP then ran HSE06 on two of the defect's structures and on the perfect cell, with the atoms held. Those are the states that were stable in r²SCAN or might become so, and the hybrid hasn't tested any other charge. The valence-band top is the perfect cell's highest level, moved by r²SCAN's step from its k-point to the true top, and the gap of 0.6 eV is HSE06's by our DFT code. Spin–orbit coupling is left out, and may narrow that gap by up to a few tenths of an eV.", "As the Fermi level rises through the gap, the defect's charge goes from +1 to 0. (+1/0) is shallow: no deeper state of its electron was found, and a hydrogen-like model with a calculated band mass of 0.1 free-electron masses binds it by under 0.01 eV. No negative state was found to be stable in the gap.", "Counting from the valence-band top, the study from r²SCAN's energies, in the same gap, has (+1/0) shallow, under 0.01 eV from the conduction-band bottom by a hydrogen-like model.", "At a charge of +1, it has 3 S at 2.43 Å and 1 Se at 2.53 Å, where Cu had 3 S at 2.30 Å and 1 Se at 2.45 Å.", "In HSE06 some of the charge is in a band at a charge of 0, so that state is left out.", "At a charge of −1 the extra electrons spread widely from each of the search's usual starting structures that settled in PBEsol, whose conduction band lies too low. So four distorted starting structures were relaxed again at a k-point where that band lies 0.25 eV higher. None gave a settled structure with those electrons localised in the gap. A DX centre isn't ruled out.", "These further numbers aren't settled. A state at a charge of 0 isn't counted, since some of the charge is in a band. If it is counted, then by HSE06's own states, at +1 and 0, (+1/0) lies 0.96 eV inside the conduction band. The energy of so spread an electron depends on the cell. At its one k-point, the perfect crystal's lowest empty level lies 1.13 eV above the conduction-band bottom, and the electron gains up to 0.12 eV by exchange with itself.", "With so narrow a gap in r²SCAN the bands are far from parabolic, so the band mass is rough, and so is a shallow level's depth. Only the nearest neighbours are listed, so longer bonds may be left out.", "In r²SCAN the crystal's bands meet or nearly do, so its step to the valence-band top is rough."]}, "run_times": {"this_property": ["Our DFT code, r²SCAN single point (8 atoms, 60 k-points): 6 s on 4 vCPUs (AMD EPYC).", "Our DFT code, HSE06 single point with band energies, 2 runs (8 atoms, 80 k-points): 1.7 min (bands at 5 k-points) and 2.6 min (bands at 2 k-points) on 16 vCPUs (Intel Xeon).", "Our DFT code, HSE06 single point (8 atoms, 80 k-points): 80 s on 16 vCPUs (Intel Xeon).", "Our DFT code, r²SCAN single point with band energies (8 atoms, 5×5×5 k-mesh, bands at 4 k-points): 12 s on 4 vCPUs (AMD EPYC).", "Our DFT code, r²SCAN DFPT permittivity and Born charges with their ground state (8 atoms, 48 k-points): 3.1 min on 16 vCPUs (Intel Xeon).", "Our DFT code, r²SCAN DFPT Γ-point phonons with their ground state (8 atoms, 48 k-points): 11 min on 16 vCPUs (Intel Xeon).", "pydefect, finite-size charge corrections, 10 runs: 2 to 3 s each on 4 vCPUs (AMD EPYC), summing to 21 s.", "Its runs, timed or not, include those on the perfect crystal, and the semilocal search for the defect's structures."]}}